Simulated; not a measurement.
{"material": "Zr₃Cu₄Si₂ on c-BN(110)", "family": "contacts to nitride semiconductors", "design": {"semiconductor": "c-BN", "face": "(110)", "contact": "Zr3Cu4Si2"}, "name": "Zr₃Cu₄Si₂ on c-BN(110)", "semiconductor": "c-BN", "semiconductor_face": "(110)", "contact": "Zr3Cu4Si2", "contact_structure": "relaxed from COD 1539121", "contact_space_group": "P-62m", "spin": "none, so any magnetic order is left out", "terminating_element": null, "segregated_element": null, "method": "Periodic cells of alternating semiconductor and contact, each with two interfaces and its own orientation of the contact, which takes the strain. The learned potential PET-MAD chose each cell's endings and arrangement. Our DFT code then relaxed all but the semiconductor's middle in r²SCAN (PAW, 480 eV). A barrier joins r²SCAN's Fermi level to the bulk's HSE06 band edges through the electrostatic potential in that middle, with spin–orbit coupling in the valence edge. It and the interface energy are means of the cell's two interfaces. The interface energy is against the bulk semiconductor and the strained contact, whose strain energy is the learned potential's, at the chemical potentials given, which are in the middle of any range that is left free, and against the pure element for any added atoms. That with no reservoir has each cell at the potentials that favour it least, of those that the two crystals allow. A relaxation has settled once its forces are under 0.12 eV/Å and the next step promises under 0.03 eV, or once they are under 0.35 eV/Å and two steps have gained under 0.03 eV.", "check_against_measurements": {"summary": "This method failed its comparison with measurements on such contacts. Against published electron barriers of 13 contacts on GaN and AlN, it was 1.16 eV off (root mean square), though studies of n-type and p-type layers differ by more than that among themselves. Within one study, the difference between two contacts was 1.00 eV off, which is worse than the 0.42 eV of predicting none. AlGaN₂, BN, most compounds and interface energies are unchecked. That comparison came before the search was made to favour stoichiometric faces, and a rerun of most of its cases was still worse than predicting none. The calculated gaps of GaN and AlN are 3.15 and 5.61 eV, against a measured 3.43 (Liu et al., MRS Proceedings) and 6.02 (Physical Review B 82, 075208, 2010). So these values are this method's, and aren't known to be a real contact's.", "properties": {}}, "notes": ["every interface is clean and at 0 K; the search lets the outer 3 to 4 Å of each crystal mix, which for a reactive metal can take up most or all of the contact, as that may be only 11 Å thick", "the search is short and can miss the lowest arrangement, and the barriers have no image lowering or band bending", "the k-mesh is shifted to leave out the zone's centre, so states at a band's very edge aren't sampled; a negative barrier means that the Fermi level lies in the band, and its size is rough", "VASP supplied the band edges' small steps from the k-mesh to the true extrema, and the spin–orbit shift", "in choosing the cells, any more or less N than a stoichiometric face has was priced at whichever end of the semiconductor's range of chemical potentials favours it least"], "electron_barrier_eV": 3.0, "hole_barrier_eV": 2.79, "hse06_band_gap_eV": 5.78, "interface_energy_J_per_m2": 3.57, "interface_energy_with_no_reservoir_J_per_m2": 3.79, "values_are": "means over the cells", "cells_without_a_result": 0, "barrier_standard_error_eV": 0.19, "barrier_standard_error_is": "from the 0.27 eV by which such a contact's cells usually scatter", "chemical_potentials_against_the_elements_eV": {"B": -1.32, "N": -1.32, "Zr": -0.57, "Cu": -0.42, "Si": -0.85}, "cells": [{"contact_face": "(11-21)", "contact_strains_percent": [4.4, -5.0], "area_angstrom2": 55.4, "formula": "B89Cu18N90Si10Zr15", "electron_barrier_eV": 3.17, "hole_barrier_eV": 2.61, "interface_energy_J_per_m2": 3.41, "k_mesh": [4, 4, 1], "largest_force_eV_per_angstrom": 0.291, "relaxation_settled": true, "thickest_mixed_layer_angstrom": 0.0, "contact_atoms": 43, "contact_atoms_over_3.6_angstrom_from_the_semiconductors": 27, "structure_from_the_learned_potential": {"lattice_angstrom": [[0.0, 7.227, 0.0], [-7.665, 0.0, 0.0], [3.154, 2.742, 31.737]], "species": ["Cu", "Cu", "Zr", "Zr", "Si", "Si", "Cu", "Cu", "Zr", "Cu", "Zr", "Zr", "Si", "Si", "N", "N", "N", "N", "B", "B", "B", "B", "N", "N", "B", "B", "N", "B", "N", "B", "B", "B", "N", "B", "N", "N", "N", "B", "N", "B", "N", "N", "B", "B", "N", "B", "N", "N", "B", "B", "N", "N", "B", "N", "B", "N", "B", "B", "B", "N", "B", "N", "N", "N", "N", "N", "N", "N", "B", "B", "B", "B", "B", "B", "N", "N", "N", "N", "N", "N", "B", "B", "B", "B", "B", "B", "N", "N", "N", "N", "N", "N", "B", "B", "B", "B", "B", "B", "N", "N", "N", "N", "N", "N", "B", "B", "B", "B", "B", "B", "N", "N", "N", "N", "N", "N", "B", "B", "B", "B", "B", "B", "N", "N", "N", "N", "N", "N", "B", "B", "B", "B", "B", "B", "N", "N", "B", "N", "N", "N", "B", "B", "N", "B", "B", "B", "N", "B", "N", "B", "N", "B", "N", "B", "N", "B", "N", "B", "B", "B", "B", "B", "B", "N", "N", "N", "N", "N", "N", "B", "B", "N", "N", "B", "B", "N", "B", "B", "N", "N", "N", "B", "B", "B", "B", "B", "B", "N", "N", "N", "N", "N", "N", "Zr", "Cu", "Cu", "Cu", "Zr", "Zr", "Si", "Si", "Cu", "Cu", "Zr", "Cu", "Cu", "Zr", "Zr", "Si", "Si", "Cu", "Cu", "Zr", "Cu", "Cu", "Zr", "Zr", "Si", "Si", "Cu", "Cu", "Zr"], "cartesian_positions_angstrom": [[-6.748, 2.606, -13.012], [-4.945, 0.856, -12.982], [-1.859, 1.15, -12.51], [-6.358, 5.463, -12.423], [-3.51, 6.187, -12.294], [-1.022, 3.814, -12.129], [-7.04, 0.645, -11.322], [-2.813, 3.062, -10.56], [-6.385, 3.105, -10.368], [-4.178, 5.001, -10.384], [-4.158, 0.651, -10.311], [-1.36, 5.978, -10.288], [-1.084, 1.82, -9.876], [-6.331, 5.981, -9.754], [-1.23, 0.804, -8.356], [-1.273, 4.55, -8.329], [-3.834, 4.482, -8.315], [-6.374, 4.434, -8.326], [-2.58, 0.016, -8.278], [-7.568, 0.001, -8.276], [-0.05, 3.653, -8.255], [-2.539, 3.733, -8.234], [-6.375, 0.949, -8.238], [-3.842, 0.844, -8.232], [-5.165, 0.062, -8.175], [-5.073, 3.73, -8.097], [-2.535, 2.682, -7.084], [-1.269, 5.423, -7.033], [-2.548, 6.304, -7.036], [-3.823, 5.433, -7.034], [-3.818, 1.794, -7.025], [-1.256, 1.798, -7.033], [-0.013, 2.708, -7.034], [-6.393, 1.826, -7.02], [-5.097, 2.693, -7.014], [-7.641, 6.304, -7.016], [-5.124, 6.285, -7.008], [-6.396, 5.416, -6.982], [-1.274, 4.512, -5.75], [-2.552, -0.005, -5.742], [-1.276, 0.896, -5.766], [-3.825, 4.511, -5.762], [-2.545, 3.616, -5.752], [-0.006, 3.607, -5.74], [-6.381, 4.498, -5.743], [-7.657, -0.002, -5.737], [-3.828, 0.898, -5.739], [-6.384, 0.908, -5.736], [-5.109, -0.001, -5.722], [-5.093, 3.609, -5.712], [-2.548, 6.32, -4.475], [-2.547, 2.712, -4.488], [-1.276, 5.418, -4.47], [-7.667, 2.7, -4.477], [-6.387, 5.418, -4.455], [-7.664, 6.318, -4.472], [-3.825, 5.423, -4.473], [-1.279, 1.803, -4.473], [-6.38, 1.806, -4.459], [-5.112, 6.316, -4.471], [-3.826, 1.811, -4.468], [-5.107, 2.708, -4.467], [-1.278, 4.517, -3.194], [-1.278, 0.903, -3.194], [-6.387, 4.517, -3.194], [-6.387, 0.903, -3.194], [-3.832, 4.517, -3.194], [-3.832, 0.903, -3.194], [0.0, 0.0, -3.194], [0.0, 3.613, -3.194], [-5.11, 0.0, -3.194], [-5.11, 3.613, -3.194], [-2.555, 0.0, -3.194], [-2.555, 3.613, -3.194], [0.0, 6.323, -1.916], [0.0, 2.71, -1.916], [-5.11, 6.323, -1.916], [-5.11, 2.71, -1.916], [-2.555, 6.323, -1.916], [-2.555, 2.71, -1.916], [-6.387, 1.807, -1.916], [-6.387, 5.42, -1.916], [-3.832, 1.807, -1.916], [-3.832, 5.42, -1.916], [-1.278, 1.807, -1.916], [-1.278, 5.42, -1.916], [-6.387, 0.903, -0.639], [-6.387, 4.517, -0.639], [-3.832, 0.903, -0.639], [-3.832, 4.517, -0.639], [-1.278, 0.903, -0.639], [-1.278, 4.517, -0.639], [-5.11, 3.613, -0.639], [-5.11, 7.227, -0.639], [-2.555, 3.613, -0.639], [-2.555, 7.227, -0.639], [0.0, 3.613, -0.639], [0.0, 7.227, -0.639], [-5.11, 2.71, 0.639], [-5.11, 6.323, 0.639], [-2.555, 2.71, 0.639], [-2.555, 6.323, 0.639], [-7.665, 2.71, 0.639], [-7.665, 6.323, 0.639], [-3.832, 5.42, 0.639], [-3.832, 1.807, 0.639], [-1.278, 5.42, 0.639], [-1.278, 1.807, 0.639], [-6.387, 5.42, 0.639], [-6.387, 1.807, 0.639], [-3.832, 4.517, 1.916], [-3.832, 0.903, 1.916], [-1.278, 4.517, 1.916], [-1.278, 0.903, 1.916], [-6.387, 4.517, 1.916], [-6.387, 0.903, 1.916], [-2.555, 0.0, 1.916], [-2.555, 3.613, 1.916], [0.0, 0.0, 1.916], [0.0, 3.613, 1.916], [-5.11, 0.0, 1.916], [-5.11, 3.613, 1.916], [-2.555, 6.323, 3.194], [-2.555, 2.71, 3.194], [0.0, 6.323, 3.194], [0.0, 2.71, 3.194], [-5.11, 6.323, 3.194], [-5.11, 2.71, 3.194], [-1.278, 1.807, 3.194], [-1.278, 5.42, 3.194], [-6.387, 1.807, 3.194], [-6.387, 5.42, 3.194], [-3.832, 1.807, 3.194], [-3.832, 5.42, 3.194], [-1.277, 4.513, 4.466], [-6.391, 0.9, 4.467], [-0.004, 3.612, 4.467], [-3.834, 4.51, 4.469], [-3.835, 0.899, 4.472], [-6.395, 4.513, 4.471], [-2.555, 0.001, 4.464], [-5.114, 3.616, 4.466], [-1.281, 0.903, 4.481], [-5.114, 0.004, 4.456], [-2.553, 3.616, 4.464], [-0.003, 0.0, 4.474], [-5.117, 2.705, 5.739], [-1.276, 5.419, 5.727], [-2.556, 6.321, 5.741], [-3.836, 5.422, 5.731], [-0.009, 2.701, 5.751], [-3.839, 1.808, 5.733], [-5.112, 6.325, 5.736], [-6.389, 5.416, 5.743], [-0.003, 6.317, 5.746], [-6.395, 1.798, 5.738], [-2.56, 2.7, 5.742], [-1.281, 1.798, 5.758], [-5.11, 3.617, 6.995], [-5.118, 0.008, 6.988], [-0.008, 3.613, 6.997], [-2.566, 3.618, 6.991], [-2.559, 0.008, 6.994], [-1.292, 4.505, 7.004], [-6.394, 0.905, 7.02], [-6.388, 4.499, 7.017], [-3.839, 4.524, 7.016], [-3.839, 0.911, 7.015], [-1.284, 0.903, 7.052], [-0.004, -0.012, 7.053], [-1.267, 5.433, 8.251], [-0.007, 6.256, 8.278], [-5.116, 2.704, 8.282], [-6.408, 5.42, 8.27], [-3.835, 1.832, 8.282], [-2.56, 6.289, 8.293], [-6.396, 1.8, 8.296], [-3.843, 5.417, 8.3], [-2.565, 2.714, 8.318], [-5.115, 6.298, 8.317], [-0.01, 2.679, 8.346], [-1.294, 1.791, 8.359], [-5.102, 0.148, 9.375], [-0.005, 3.751, 9.386], [-2.565, 3.772, 9.413], [-2.586, 0.089, 9.408], [-5.119, 3.67, 9.485], [-6.295, 0.928, 9.515], [-3.833, 0.875, 9.532], [-1.27, 4.488, 9.548], [-6.415, 4.502, 9.576], [-3.838, 4.502, 9.618], [-1.436, 0.948, 9.639], [0.006, 6.88, 10.53], [-5.522, 1.912, 11.034], [-3.186, 5.725, 11.376], [-1.268, 3.964, 11.512], [-2.622, 1.356, 11.556], [-5.741, 4.455, 11.793], [-5.112, 7.012, 12.054], [-7.599, 2.168, 12.098], [-1.184, 5.917, 12.926], [-3.2, 3.905, 13.163], [-5.314, 1.895, 13.731], [-6.52, 6.307, 13.856], [-0.659, 0.843, 13.889], [-3.471, 6.561, 14.165], [-0.345, 3.738, 14.249], [-2.626, 1.974, 14.418], [-5.247, 4.45, 14.524], [-6.596, 0.763, 15.706], [-0.827, 6.212, 15.636], [-2.952, 4.137, 16.085], [-4.124, 1.311, 16.271], [-6.001, 3.07, 16.338], [-1.11, 1.654, 16.769], [-5.596, 5.922, 16.816], [-0.266, 4.294, 16.947], [-2.842, 6.716, 16.932], [-4.21, 3.02, 18.034], [-6.05, 1.192, 18.211], [-0.739, 6.299, 18.729]]}, "structure_relaxed_in_r2scan": {"lattice_angstrom": [[0.0, 7.227, 0.0], [-7.665, 0.0, 0.0], [2.973, 2.719, 31.759]], "species": ["Cu", "Cu", "Zr", "Zr", "Si", "Si", "Cu", "Cu", "Zr", "Cu", "Zr", "Zr", "Si", "Si", "N", "N", "N", "N", "B", "B", "B", "B", "N", "N", "B", "B", "N", "B", "N", "B", "B", "B", "N", "B", "N", "N", "N", "B", "N", "B", "N", "N", "B", "B", "N", "B", "N", "N", "B", "B", "N", "N", "B", "N", "B", "N", "B", "B", "B", "N", "B", "N", "N", "N", "N", "N", "N", "N", "B", "B", "B", "B", "B", "B", "N", "N", "N", "N", "N", "N", "B", "B", "B", "B", "B", "B", "N", "N", "N", "N", "N", "N", "B", "B", "B", "B", "B", "B", "N", "N", "N", "N", "N", "N", "B", "B", "B", "B", "B", "B", "N", "N", "N", "N", "N", "N", "B", "B", "B", "B", "B", "B", "N", "N", "N", "N", "N", "N", "B", "B", "B", "B", "B", "B", "N", "N", "B", "N", "N", "N", "B", "B", "N", "B", "B", "B", "N", "B", "N", "B", "N", "B", "N", "B", "N", "B", "N", "B", "B", "B", "B", "B", "B", "N", "N", "N", "N", "N", "N", "B", "B", "N", "N", "B", "B", "N", "B", "B", "N", "N", "N", "B", "B", "B", "B", "B", "B", "N", "N", "N", "N", "N", "N", "Zr", "Cu", "Cu", "Cu", "Zr", "Zr", "Si", "Si", "Cu", "Cu", "Zr", "Cu", "Cu", "Zr", "Zr", "Si", "Si", "Cu", "Cu", "Zr", "Cu", "Cu", "Zr", "Zr", "Si", "Si", "Cu", "Cu", "Zr"], "cartesian_positions_angstrom": [[-6.685, 2.615, -13.022], [-4.88, 0.864, -12.986], [-1.756, 1.168, -12.502], [-6.383, 5.505, -12.501], [-3.527, 6.208, -12.243], [-0.991, 3.834, -12.212], [-6.946, 0.681, -11.337], [-2.652, 3.191, -10.565], [-6.53, 3.185, -10.36], [-4.181, 4.98, -10.315], [-4.07, 0.814, -10.322], [-1.373, 5.99, -10.284], [-1.129, 1.783, -9.843], [-6.299, 6.057, -9.796], [-1.24, 0.824, -8.306], [-1.284, 4.559, -8.31], [-3.835, 4.485, -8.3], [-6.391, 4.421, -8.325], [-2.584, 0.021, -8.279], [-7.565, 0.008, -8.268], [-0.067, 3.669, -8.234], [-2.54, 3.699, -8.321], [-6.379, 0.959, -8.236], [-3.846, 0.844, -8.228], [-5.171, 0.063, -8.208], [-5.074, 3.71, -8.161], [-2.545, 2.691, -7.076], [-1.28, 5.432, -7.044], [-2.553, 6.314, -7.038], [-3.818, 5.427, -7.062], [-3.828, 1.809, -7.042], [-1.275, 1.796, -7.027], [-0.027, 2.714, -7.011], [-6.399, 1.835, -7.03], [-5.103, 2.706, -7.02], [-7.641, 6.304, -7.011], [-5.121, 6.29, -7.019], [-6.388, 5.411, -6.999], [-1.281, 4.519, -5.746], [-2.56, -0.002, -5.755], [-1.278, 0.895, -5.753], [-3.826, 4.511, -5.756], [-2.547, 3.608, -5.763], [-0.015, 3.616, -5.734], [-6.389, 4.507, -5.74], [-7.653, 0.002, -5.739], [-3.834, 0.903, -5.745], [-6.384, 0.914, -5.73], [-5.114, 0.002, -5.739], [-5.103, 3.617, -5.735], [-2.554, 6.323, -4.475], [-2.549, 2.704, -4.479], [-1.283, 5.418, -4.471], [-7.661, 2.707, -4.467], [-6.393, 5.421, -4.462], [-7.669, 6.318, -4.467], [-3.826, 5.418, -4.474], [-1.272, 1.802, -4.473], [-6.384, 1.804, -4.466], [-5.112, 6.316, -4.467], [-3.827, 1.801, -4.473], [-5.104, 2.708, -4.472], [-1.278, 4.517, -3.194], [-1.278, 0.903, -3.194], [-6.387, 4.517, -3.194], [-6.387, 0.903, -3.194], [-3.832, 4.517, -3.194], [-3.832, 0.903, -3.194], [0.0, 0.0, -3.194], [0.0, 3.613, -3.194], [-5.11, 0.0, -3.194], [-5.11, 3.613, -3.194], [-2.555, 0.0, -3.194], [-2.555, 3.613, -3.194], [0.0, 6.323, -1.916], [0.0, 2.71, -1.916], [-5.11, 6.323, -1.916], [-5.11, 2.71, -1.916], [-2.555, 6.323, -1.916], [-2.555, 2.71, -1.916], [-6.387, 1.807, -1.916], [-6.387, 5.42, -1.916], [-3.832, 1.807, -1.916], [-3.832, 5.42, -1.916], [-1.278, 1.807, -1.916], [-1.278, 5.42, -1.916], [-6.387, 0.903, -0.639], [-6.387, 4.517, -0.639], [-3.832, 0.903, -0.639], [-3.832, 4.517, -0.639], [-1.278, 0.903, -0.639], [-1.278, 4.517, -0.639], [-5.11, 3.613, -0.639], [-5.11, 7.227, -0.639], [-2.555, 3.613, -0.639], [-2.555, 7.227, -0.639], [0.0, 3.613, -0.639], [0.0, 7.227, -0.639], [-5.11, 2.71, 0.639], [-5.11, 6.323, 0.639], [-2.555, 2.71, 0.639], [-2.555, 6.323, 0.639], [-7.665, 2.71, 0.639], [-7.665, 6.323, 0.639], [-3.832, 5.42, 0.639], [-3.832, 1.807, 0.639], [-1.278, 5.42, 0.639], [-1.278, 1.807, 0.639], [-6.387, 5.42, 0.639], [-6.387, 1.807, 0.639], [-3.832, 4.517, 1.916], [-3.832, 0.903, 1.916], [-1.278, 4.517, 1.916], [-1.278, 0.903, 1.916], [-6.387, 4.517, 1.916], [-6.387, 0.903, 1.916], [-2.555, 0.0, 1.916], [-2.555, 3.613, 1.916], [0.0, 0.0, 1.916], [0.0, 3.613, 1.916], [-5.11, 0.0, 1.916], [-5.11, 3.613, 1.916], [-2.555, 6.323, 3.194], [-2.555, 2.71, 3.194], [0.0, 6.323, 3.194], [0.0, 2.71, 3.194], [-5.11, 6.323, 3.194], [-5.11, 2.71, 3.194], [-1.278, 1.807, 3.194], [-1.278, 5.42, 3.194], [-6.387, 1.807, 3.194], [-6.387, 5.42, 3.194], [-3.832, 1.807, 3.194], [-3.832, 5.42, 3.194], [-1.276, 4.518, 4.463], [-6.388, 0.905, 4.47], [0.003, 3.618, 4.469], [-3.831, 4.52, 4.471], [-3.832, 0.908, 4.465], [-6.387, 4.523, 4.465], [-2.556, 0.006, 4.468], [-5.112, 3.619, 4.467], [-1.279, 0.907, 4.478], [-5.109, 0.005, 4.466], [-2.552, 3.616, 4.471], [-0.002, 0.001, 4.475], [-5.11, 2.711, 5.738], [-1.275, 5.427, 5.736], [-2.556, 6.33, 5.744], [-3.829, 5.422, 5.752], [-0.001, 2.708, 5.751], [-3.833, 1.811, 5.739], [-5.108, 6.326, 5.746], [-6.394, 5.426, 5.74], [-0.002, 6.33, 5.748], [-6.387, 1.804, 5.746], [-2.556, 2.709, 5.749], [-1.278, 1.806, 5.765], [-5.101, 3.615, 7.012], [-5.108, 0.015, 7.008], [0.003, 3.622, 7.005], [-2.557, 3.616, 7.016], [-2.554, 0.011, 7.014], [-1.282, 4.506, 7.006], [-6.39, 0.906, 7.014], [-6.376, 4.51, 7.009], [-3.829, 4.514, 7.022], [-3.829, 0.917, 7.017], [-1.28, 0.91, 7.052], [-0.004, 0.002, 7.061], [-1.258, 5.454, 8.269], [0.0, 6.282, 8.266], [-5.103, 2.719, 8.29], [-6.399, 5.44, 8.289], [-3.826, 1.832, 8.312], [-2.553, 6.299, 8.295], [-6.38, 1.806, 8.307], [-3.835, 5.412, 8.326], [-2.554, 2.722, 8.327], [-5.1, 6.304, 8.308], [0.001, 2.694, 8.342], [-1.286, 1.805, 8.38], [-5.081, 0.129, 9.408], [0.007, 3.763, 9.391], [-2.55, 3.758, 9.48], [-2.561, 0.069, 9.435], [-5.111, 3.635, 9.542], [-6.264, 0.93, 9.508], [-3.802, 0.853, 9.536], [-1.252, 4.51, 9.537], [-6.41, 4.528, 9.567], [-3.834, 4.507, 9.604], [-1.423, 0.962, 9.65], [0.036, 6.882, 10.467], [-5.623, 1.939, 11.07], [-3.16, 5.748, 11.399], [-1.324, 3.977, 11.51], [-2.724, 1.468, 11.53], [-5.737, 4.453, 11.787], [-5.106, 7.035, 12.041], [-7.643, 2.21, 12.149], [-1.14, 5.953, 12.871], [-3.254, 3.928, 13.226], [-5.365, 1.899, 13.741], [-6.533, 6.342, 13.865], [-0.741, 0.858, 13.903], [-3.455, 6.549, 14.159], [-0.425, 3.787, 14.267], [-2.697, 1.98, 14.43], [-5.302, 4.468, 14.526], [-6.686, 0.797, 15.689], [-0.888, 6.232, 15.716], [-3.068, 4.103, 16.13], [-4.203, 1.3, 16.277], [-6.11, 3.078, 16.323], [-1.196, 1.62, 16.801], [-5.743, 5.941, 16.807], [-0.378, 4.28, 16.98], [-2.942, 6.685, 16.95], [-4.363, 3.038, 18.028], [-6.251, 1.204, 18.222], [-0.886, 6.272, 18.827]]}}, {"contact_face": "(11-21)", "contact_strains_percent": [4.4, -5.0], "area_angstrom2": 55.4, "formula": "B96Cu22N96Si12Zr18", "electron_barrier_eV": 2.82, "hole_barrier_eV": 2.96, "interface_energy_J_per_m2": 3.73, "rough_electron_barriers_at_the_semiconductors_upper_and_lower_faces_from_the_field_in_its_middle_eV": [2.53, 3.1], "k_mesh": [4, 4, 1], "largest_force_eV_per_angstrom": 0.109, "relaxation_settled": true, "thickest_mixed_layer_angstrom": 0.0, "contact_atoms": 52, "contact_atoms_over_3.6_angstrom_from_the_semiconductors": 35, "structure_from_the_learned_potential": {"lattice_angstrom": [[0.0, 7.227, 0.0], [-7.665, 0.0, 0.0], [1.457, 0.099, 35.778]], "species": ["Cu", "Cu", "Zr", "Zr", "Si", "Si", "Cu", "Cu", "Cu", "Zr", "Cu", "Zr", "Zr", "Si", "Si", "N", "N", "B", "B", "B", "N", "N", "N", "N", "B", "B", "B", "B", "N", "B", "N", "N", "B", "N", "N", "B", "N", "B", "B", "N", "N", "N", "B", "B", "B", "B", "N", "N", "B", "N", "B", "N", "B", "N", "B", "B", "N", "B", "N", "B", "N", "B", "N", "B", "B", "B", "N", "N", "B", "N", "B", "B", "N", "N", "N", "N", "N", "N", "N", "N", "N", "B", "B", "B", "B", "B", "B", "N", "N", "N", "N", "N", "N", "B", "B", "B", "B", "B", "B", "N", "N", "N", "N", "N", "N", "B", "B", "B", "B", "B", "B", "N", "N", "N", "N", "N", "N", "B", "B", "B", "B", "B", "B", "N", "N", "N", "N", "N", "N", "B", "B", "B", "B", "B", "B", "N", "N", "N", "N", "N", "N", "B", "B", "B", "B", "B", "B", "B", "N", "B", "N", "N", "B", "B", "N", "B", "B", "N", "N", "B", "N", "B", "N", "N", "N", "B", "B", "B", "N", "B", "N", "B", "B", "B", "B", "B", "B", "N", "N", "N", "N", "N", "N", "B", "B", "N", "B", "B", "N", "B", "N", "B", "N", "N", "N", "B", "B", "B", "B", "B", "B", "N", "N", "N", "N", "N", "N", "Zr", "Cu", "Cu", "Zr", "Zr", "Si", "Si", "Cu", "Cu", "Zr", "Cu", "Cu", "Zr", "Zr", "Si", "Si", "Cu", "Cu", "Zr", "Cu", "Cu", "Zr", "Zr", "Si", "Si", "Cu", "Cu", "Zr", "Cu", "Cu", "Zr", "Zr", "Si", "Si", "Cu", "Cu", "Zr"], "cartesian_positions_angstrom": [[-6.128, 6.699, -14.407], [-0.316, 4.914, -14.396], [-3.171, 6.437, -13.999], [-7.59, 2.118, -13.87], [-2.275, 3.758, -13.721], [-4.826, 1.371, -13.715], [-0.502, 6.688, -12.727], [-6.24, 4.952, -12.601], [-3.822, 4.563, -12.025], [-2.64, 1.692, -11.913], [-5.522, 2.751, -11.78], [-5.373, 7.108, -11.529], [-0.672, 4.001, -11.42], [-0.056, 1.18, -11.299], [-2.359, 6.134, -11.3], [-2.548, 2.64, -9.659], [-5.132, 2.656, -9.613], [-3.852, 1.881, -9.539], [-1.257, 1.86, -9.535], [-6.418, 1.876, -9.534], [-0.009, 2.759, -9.521], [-5.11, 6.268, -9.515], [-7.636, 6.236, -9.504], [-2.552, 6.289, -9.479], [-1.258, 5.475, -9.452], [-3.839, 5.497, -9.424], [-6.391, 5.554, -9.323], [-2.555, 3.582, -8.345], [-3.83, 4.46, -8.346], [-5.109, 3.585, -8.344], [-3.841, 0.9, -8.32], [-1.26, 0.875, -8.312], [-2.554, 0.031, -8.293], [-6.394, 0.88, -8.302], [-6.369, 4.486, -8.295], [0.007, -0.01, -8.282], [-1.292, 4.48, -8.278], [-0.0, 3.611, -8.264], [-5.108, 0.015, -8.262], [-2.556, 2.697, -7.046], [-5.11, 2.702, -7.038], [-2.561, 6.322, -7.021], [-1.27, 1.801, -7.02], [-3.835, 1.81, -7.013], [-3.828, 5.417, -7.008], [-6.386, 1.799, -7.006], [-5.103, 6.321, -7.005], [-0.002, 6.31, -7.008], [-1.287, 5.413, -6.994], [-7.66, 2.702, -6.997], [-6.382, 5.42, -6.98], [-3.834, 4.511, -5.754], [-2.557, 3.606, -5.75], [-1.274, 0.896, -5.751], [-5.108, 3.607, -5.747], [-2.553, -0.002, -5.74], [-3.834, 0.895, -5.744], [-0.001, -0.012, -5.733], [-6.388, 0.889, -5.739], [-5.107, -0.005, -5.725], [-1.279, 4.502, -5.736], [0.002, 3.604, -5.728], [-6.386, 4.511, -5.733], [-1.278, 1.799, -4.464], [-3.833, 5.417, -4.458], [-3.827, 1.805, -4.463], [-5.111, 2.7, -4.476], [-2.553, 2.706, -4.476], [-6.384, 1.795, -4.459], [-2.556, 6.32, -4.472], [-6.387, 5.416, -4.451], [-1.28, 5.415, -4.46], [-0.001, 6.314, -4.465], [0.005, 2.698, -4.467], [-5.113, 6.316, -4.464], [-1.278, 4.517, -3.194], [-1.278, 0.903, -3.194], [-6.387, 4.517, -3.194], [-6.387, 0.903, -3.194], [-3.832, 4.517, -3.194], [-3.832, 0.903, -3.194], [0.0, 0.0, -3.194], [0.0, 3.613, -3.194], [-5.11, 0.0, -3.194], [-5.11, 3.613, -3.194], [-2.555, 0.0, -3.194], [-2.555, 3.613, -3.194], [0.0, 6.323, -1.916], [0.0, 2.71, -1.916], [-5.11, 6.323, -1.916], [-5.11, 2.71, -1.916], [-2.555, 6.323, -1.916], [-2.555, 2.71, -1.916], [-6.387, 1.807, -1.916], [-6.387, 5.42, -1.916], [-3.832, 1.807, -1.916], [-3.832, 5.42, -1.916], [-1.278, 1.807, -1.916], [-1.278, 5.42, -1.916], [-6.387, 0.903, -0.639], [-6.387, 4.517, -0.639], [-3.832, 0.903, -0.639], [-3.832, 4.517, -0.639], [-1.278, 0.903, -0.639], [-1.278, 4.517, -0.639], [-5.11, 3.613, -0.639], [-5.11, 7.227, -0.639], [-2.555, 3.613, -0.639], [-2.555, 7.227, -0.639], [0.0, 3.613, -0.639], [0.0, 7.227, -0.639], [-5.11, 2.71, 0.639], [-5.11, 6.323, 0.639], [-2.555, 2.71, 0.639], [-2.555, 6.323, 0.639], [-7.665, 2.71, 0.639], [-7.665, 6.323, 0.639], [-3.832, 5.42, 0.639], [-3.832, 1.807, 0.639], [-1.278, 5.42, 0.639], [-1.278, 1.807, 0.639], [-6.387, 5.42, 0.639], [-6.387, 1.807, 0.639], [-3.832, 4.517, 1.916], [-3.832, 0.903, 1.916], [-1.278, 4.517, 1.916], [-1.278, 0.903, 1.916], [-6.387, 4.517, 1.916], [-6.387, 0.903, 1.916], [-2.555, 0.0, 1.916], [-2.555, 3.613, 1.916], [0.0, 0.0, 1.916], [0.0, 3.613, 1.916], [-5.11, 0.0, 1.916], [-5.11, 3.613, 1.916], [-2.555, 6.323, 3.194], [-2.555, 2.71, 3.194], [0.0, 6.323, 3.194], [0.0, 2.71, 3.194], [-5.11, 6.323, 3.194], [-5.11, 2.71, 3.194], [-1.278, 1.807, 3.194], [-1.278, 5.42, 3.194], [-6.387, 1.807, 3.194], [-6.387, 5.42, 3.194], [-3.832, 1.807, 3.194], [-3.832, 5.42, 3.194], [-5.108, 3.61, 4.453], [-3.831, 4.508, 4.468], [-7.661, -0.005, 4.463], [-6.381, 0.894, 4.472], [-6.385, 4.51, 4.473], [-5.101, -0.006, 4.464], [-7.66, 3.608, 4.454], [-3.829, 0.901, 4.47], [-2.553, -0.002, 4.458], [-2.552, 3.609, 4.454], [-1.276, 0.896, 4.473], [-1.275, 4.507, 4.471], [-3.826, 5.413, 5.726], [-7.662, 2.698, 5.736], [-6.374, 5.411, 5.734], [-5.108, 2.7, 5.742], [-5.101, 6.312, 5.747], [-7.654, 6.311, 5.753], [-6.383, 1.796, 5.736], [-3.829, 1.797, 5.738], [-1.272, 5.415, 5.737], [-2.55, 2.702, 5.745], [-1.273, 1.798, 5.736], [-2.552, 6.317, 5.747], [-5.108, 3.61, 6.988], [-2.547, 3.614, 6.992], [-7.658, -0.008, 7.006], [-7.656, 3.607, 6.987], [-2.549, -0.001, 7.001], [-5.1, -0.011, 7.015], [-3.83, 4.503, 7.007], [-6.379, 4.506, 7.022], [-6.381, 0.885, 7.02], [-3.826, 0.9, 7.028], [-1.272, 4.506, 7.031], [-1.272, 0.894, 7.032], [-3.837, 5.407, 8.277], [-6.375, 5.412, 8.294], [-7.658, 2.676, 8.29], [-6.391, 1.788, 8.3], [-3.821, 1.808, 8.3], [-5.092, 6.296, 8.321], [-1.266, 1.813, 8.311], [-5.113, 2.668, 8.328], [-1.267, 5.402, 8.319], [-2.551, 2.695, 8.333], [-7.657, 6.276, 8.337], [-2.553, 6.278, 8.339], [-2.558, 3.771, 9.37], [-5.119, 3.707, 9.386], [-7.652, 0.123, 9.402], [-2.538, 0.113, 9.406], [-7.662, 3.665, 9.407], [-5.077, 0.092, 9.545], [-3.788, 0.899, 9.546], [-6.387, 0.858, 9.547], [-1.269, 0.83, 9.562], [-3.855, 4.444, 9.556], [-6.391, 4.456, 9.584], [-1.272, 4.414, 9.594], [-5.096, 5.464, 11.339], [-6.619, 1.479, 11.469], [-0.854, -0.033, 11.496], [-0.236, 4.205, 11.766], [-3.667, 0.95, 11.789], [-2.59, 5.749, 12.083], [-5.284, 3.114, 12.242], [-6.558, 6.851, 13.067], [-0.894, 1.628, 13.264], [-3.014, 3.616, 13.66], [-4.13, 6.373, 13.942], [-5.994, 4.601, 13.981], [-1.089, 6.128, 14.304], [-5.677, 1.702, 14.408], [-0.324, 3.485, 14.536], [-2.898, 1.056, 14.544], [-4.243, 4.643, 15.759], [-6.152, 6.46, 15.739], [-0.666, 1.356, 16.238], [-1.792, 4.125, 16.381], [-3.627, 2.358, 16.434], [-6.464, 3.782, 16.844], [-3.252, 6.774, 16.82], [-5.599, 1.165, 17.061], [-0.51, 5.984, 17.047], [-1.897, 2.414, 18.268], [-3.772, 4.198, 18.236], [-5.896, 6.248, 18.698], [-7.083, 1.839, 18.893], [-1.245, 0.103, 18.907], [-4.081, 1.504, 19.362], [-0.853, 4.499, 19.353], [-3.199, 6.128, 19.499], [-5.79, 3.676, 19.561], [-7.15, 0.138, 20.688], [-1.361, 1.952, 20.758], [-3.505, 4.007, 21.169]]}, "structure_relaxed_in_r2scan": {"lattice_angstrom": [[0.0, 7.227, 0.0], [-7.665, 0.0, 0.0], [1.089, 0.249, 35.756]], "species": ["Cu", "Cu", "Zr", "Zr", "Si", "Si", "Cu", "Cu", "Cu", "Zr", "Cu", "Zr", "Zr", "Si", "Si", "N", "N", "B", "B", "B", "N", "N", "N", "N", "B", "B", "B", "B", "N", "B", "N", "N", "B", "N", "N", "B", "N", "B", "B", "N", "N", "N", "B", "B", "B", "B", "N", "N", "B", "N", "B", "N", "B", "N", "B", "B", "N", "B", "N", "B", "N", "B", "N", "B", "B", "B", "N", "N", "B", "N", "B", "B", "N", "N", "N", "N", "N", "N", "N", "N", "N", "B", "B", "B", "B", "B", "B", "N", "N", "N", "N", "N", "N", "B", "B", "B", "B", "B", "B", "N", "N", "N", "N", "N", "N", "B", "B", "B", "B", "B", "B", "N", "N", "N", "N", "N", "N", "B", "B", "B", "B", "B", "B", "N", "N", "N", "N", "N", "N", "B", "B", "B", "B", "B", "B", "N", "N", "N", "N", "N", "N", "B", "B", "B", "B", "B", "B", "B", "N", "B", "N", "N", "B", "B", "N", "B", "B", "N", "N", "B", "N", "B", "N", "N", "N", "B", "B", "B", "N", "B", "N", "B", "B", "B", "B", "B", "B", "N", "N", "N", "N", "N", "N", "B", "B", "N", "B", "B", "N", "B", "N", "B", "N", "N", "N", "B", "B", "B", "B", "B", "B", "N", "N", "N", "N", "N", "N", "Zr", "Cu", "Cu", "Zr", "Zr", "Si", "Si", "Cu", "Cu", "Zr", "Cu", "Cu", "Zr", "Zr", "Si", "Si", "Cu", "Cu", "Zr", "Cu", "Cu", "Zr", "Zr", "Si", "Si", "Cu", "Cu", "Zr", "Cu", "Cu", "Zr", "Zr", "Si", "Si", "Cu", "Cu", "Zr"], "cartesian_positions_angstrom": [[-6.063, 6.77, -14.396], [-0.282, 4.999, -14.392], [-3.061, 6.514, -13.953], [-7.598, 2.161, -13.873], [-2.229, 3.83, -13.674], [-4.794, 1.445, -13.668], [-0.468, 6.79, -12.694], [-6.22, 5.037, -12.608], [-3.813, 4.609, -11.967], [-2.649, 1.775, -11.846], [-5.535, 2.832, -11.766], [-5.311, 7.143, -11.493], [-0.62, 4.138, -11.41], [-0.004, 1.309, -11.291], [-2.422, 6.257, -11.261], [-2.544, 2.652, -9.674], [-5.135, 2.676, -9.609], [-3.876, 1.839, -9.612], [-1.239, 1.882, -9.567], [-6.418, 1.902, -9.552], [-0.01, 2.802, -9.516], [-5.116, 6.303, -9.487], [-7.643, 6.226, -9.521], [-2.546, 6.321, -9.464], [-1.266, 5.483, -9.448], [-3.838, 5.517, -9.495], [-6.392, 5.566, -9.319], [-2.557, 3.595, -8.372], [-3.831, 4.487, -8.364], [-5.11, 3.598, -8.365], [-3.834, 0.915, -8.314], [-1.261, 0.908, -8.324], [-2.552, 0.053, -8.297], [-6.4, 0.911, -8.311], [-6.373, 4.502, -8.287], [0.005, 0.014, -8.31], [-1.292, 4.495, -8.277], [-0.006, 3.636, -8.271], [-5.11, 0.043, -8.28], [-2.557, 2.706, -7.052], [-5.11, 2.712, -7.036], [-2.558, 6.335, -7.016], [-1.273, 1.813, -7.033], [-3.835, 1.816, -7.038], [-3.829, 5.426, -7.03], [-6.39, 1.816, -7.024], [-5.106, 6.333, -7.007], [-0.0, 6.323, -7.011], [-1.287, 5.423, -7.008], [-7.664, 2.716, -7.003], [-6.381, 5.431, -6.989], [-3.831, 4.516, -5.76], [-2.555, 3.612, -5.764], [-1.278, 0.906, -5.749], [-5.108, 3.612, -5.758], [-2.556, 0.004, -5.744], [-3.83, 0.908, -5.748], [-0.001, 0.003, -5.744], [-6.386, 0.905, -5.746], [-5.105, 0.006, -5.738], [-1.281, 4.517, -5.74], [-0.002, 3.612, -5.738], [-6.386, 4.518, -5.738], [-1.278, 1.808, -4.473], [-3.832, 5.421, -4.472], [-3.831, 1.809, -4.474], [-5.108, 2.712, -4.472], [-2.555, 2.712, -4.476], [-6.385, 1.807, -4.472], [-2.556, 6.324, -4.467], [-6.386, 5.422, -4.464], [-1.279, 5.421, -4.467], [0.0, 6.324, -4.466], [0.002, 2.71, -4.463], [-5.108, 6.325, -4.466], [-1.278, 4.517, -3.194], [-1.278, 0.903, -3.194], [-6.387, 4.517, -3.194], [-6.387, 0.903, -3.194], [-3.832, 4.517, -3.194], [-3.832, 0.903, -3.194], [0.0, 0.0, -3.194], [0.0, 3.613, -3.194], [-5.11, 0.0, -3.194], [-5.11, 3.613, -3.194], [-2.555, 0.0, -3.194], [-2.555, 3.613, -3.194], [0.0, 6.323, -1.916], [0.0, 2.71, -1.916], [-5.11, 6.323, -1.916], [-5.11, 2.71, -1.916], [-2.555, 6.323, -1.916], [-2.555, 2.71, -1.916], [-6.387, 1.807, -1.916], [-6.387, 5.42, -1.916], [-3.832, 1.807, -1.916], [-3.832, 5.42, -1.916], [-1.278, 1.807, -1.916], [-1.278, 5.42, -1.916], [-6.387, 0.903, -0.639], [-6.387, 4.517, -0.639], [-3.832, 0.903, -0.639], [-3.832, 4.517, -0.639], [-1.278, 0.903, -0.639], [-1.278, 4.517, -0.639], [-5.11, 3.613, -0.639], [-5.11, 7.227, -0.639], [-2.555, 3.613, -0.639], [-2.555, 7.227, -0.639], [0.0, 3.613, -0.639], [0.0, 7.227, -0.639], [-5.11, 2.71, 0.639], [-5.11, 6.323, 0.639], [-2.555, 2.71, 0.639], [-2.555, 6.323, 0.639], [-7.665, 2.71, 0.639], [-7.665, 6.323, 0.639], [-3.832, 5.42, 0.639], [-3.832, 1.807, 0.639], [-1.278, 5.42, 0.639], [-1.278, 1.807, 0.639], [-6.387, 5.42, 0.639], [-6.387, 1.807, 0.639], [-3.832, 4.517, 1.916], [-3.832, 0.903, 1.916], [-1.278, 4.517, 1.916], [-1.278, 0.903, 1.916], [-6.387, 4.517, 1.916], [-6.387, 0.903, 1.916], [-2.555, 0.0, 1.916], [-2.555, 3.613, 1.916], [0.0, 0.0, 1.916], [0.0, 3.613, 1.916], [-5.11, 0.0, 1.916], [-5.11, 3.613, 1.916], [-2.555, 6.323, 3.194], [-2.555, 2.71, 3.194], [0.0, 6.323, 3.194], [0.0, 2.71, 3.194], [-5.11, 6.323, 3.194], [-5.11, 2.71, 3.194], [-1.278, 1.807, 3.194], [-1.278, 5.42, 3.194], [-6.387, 1.807, 3.194], [-6.387, 5.42, 3.194], [-3.832, 1.807, 3.194], [-3.832, 5.42, 3.194], [-5.11, 3.613, 4.467], [-3.832, 4.517, 4.468], [-7.662, 0.0, 4.468], [-6.385, 0.903, 4.469], [-6.387, 4.516, 4.469], [-5.107, -0.0, 4.468], [-7.664, 3.613, 4.469], [-3.829, 0.904, 4.471], [-2.553, -0.0, 4.468], [-2.554, 3.615, 4.466], [-1.276, 0.902, 4.471], [-1.277, 4.518, 4.474], [-3.831, 5.42, 5.741], [-7.664, 2.709, 5.748], [-6.381, 5.418, 5.746], [-5.108, 2.707, 5.748], [-5.104, 6.323, 5.747], [-7.662, 6.322, 5.75], [-6.387, 1.802, 5.745], [-3.829, 1.806, 5.747], [-1.272, 5.421, 5.752], [-2.55, 2.713, 5.748], [-1.275, 1.806, 5.746], [-2.551, 6.324, 5.753], [-5.111, 3.618, 7.009], [-2.55, 3.629, 7.005], [-7.663, 0.002, 7.014], [-7.659, 3.613, 7.022], [-2.552, 0.008, 7.015], [-5.106, 0.001, 7.029], [-3.832, 4.52, 7.013], [-6.383, 4.517, 7.02], [-6.385, 0.898, 7.017], [-3.826, 0.909, 7.021], [-1.274, 4.52, 7.032], [-1.276, 0.907, 7.029], [-3.849, 5.434, 8.305], [-6.381, 5.424, 8.322], [-7.655, 2.693, 8.303], [-6.388, 1.8, 8.313], [-3.826, 1.833, 8.314], [-5.103, 6.321, 8.313], [-1.263, 1.832, 8.332], [-5.113, 2.693, 8.316], [-1.266, 5.414, 8.348], [-2.548, 2.724, 8.322], [-7.659, 6.292, 8.325], [-2.559, 6.297, 8.333], [-2.564, 3.796, 9.388], [-5.118, 3.704, 9.437], [-7.652, 0.117, 9.42], [-2.548, 0.136, 9.403], [-7.644, 3.611, 9.524], [-5.089, 0.104, 9.577], [-3.797, 0.929, 9.527], [-6.398, 0.885, 9.536], [-1.27, 0.83, 9.529], [-3.861, 4.482, 9.548], [-6.386, 4.497, 9.557], [-1.274, 4.443, 9.603], [-5.133, 5.504, 11.285], [-6.959, 1.8, 11.3], [-1.092, 0.111, 11.484], [-0.427, 4.348, 11.777], [-3.868, 1.105, 11.756], [-2.769, 5.901, 12.178], [-5.467, 3.21, 12.225], [-6.72, 7.035, 12.85], [-1.114, 1.81, 13.25], [-3.189, 3.76, 13.699], [-4.346, 6.548, 13.937], [-6.19, 4.798, 13.928], [-1.2, 6.324, 14.295], [-5.904, 1.827, 14.381], [-0.517, 3.673, 14.525], [-3.098, 1.198, 14.551], [-4.468, 4.821, 15.736], [-6.356, 6.645, 15.791], [-0.919, 1.577, 16.235], [-2.0, 4.334, 16.384], [-3.857, 2.548, 16.427], [-6.679, 3.995, 16.819], [-3.502, 6.938, 16.817], [-5.832, 1.375, 17.061], [-0.744, 6.197, 17.065], [-2.149, 2.61, 18.258], [-4.035, 4.403, 18.25], [-6.164, 6.464, 18.725], [-7.331, 2.043, 18.882], [-1.529, 0.315, 18.91], [-4.32, 1.727, 19.364], [-1.162, 4.69, 19.346], [-3.472, 6.332, 19.521], [-6.067, 3.894, 19.564], [-7.451, 0.338, 20.661], [-1.683, 2.176, 20.772], [-3.831, 4.229, 21.224]]}}], "notes_on_the_results": {"notes": ["the search could add or remove atoms at the chemical potentials given, as if from a reservoir, and the interface energy includes what that gained; had the two crystals been their only source, with pure elements left over, the same cells would give 3.79 J/m², or less if those elements reacted in turn"]}, "run_times": ["structure search with the learned potential PET-MAD, 2 runs (222 to 244 atoms): 1,111 to 1,240 s each on 16 vCPUs (AMD EPYC).", "r²SCAN relaxation in our DFT code, 2 runs (222 to 244 atoms): 295 to 664 s each on 16 vCPUs (AMD EPYC, Intel Xeon).", "r²SCAN single point in our DFT code (222 atoms): 992 s on 16 vCPUs (AMD EPYC).", "r²SCAN single point in our DFT code (244 atoms): 247 s on 16 vCPUs (Intel Xeon)."]}